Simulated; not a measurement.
{"formula": "Mg2CoCr3S8", "space_group": "R-3m", "property": "surface energy and band edges", "of": {"face": "(1 0 -1 1)", "termination": "half a plane of Cr, with Mg at 0.73 Å beneath it as cut"}, "method": {"name": "r²SCAN on a slab, with HSE06 for the band edges that are marked so", "program": "dft"}, "notes": ["Those differ slightly, which adds to the error of any difference between the runs, and can by itself fail a check.", "The cut leaves half of one plane on each side, and a face that ends in a whole plane can have very different values.", "The cut breaks 6.8 Cr–S (2.40 to 2.42 Å) and 4.6 Mg–S (2.43 Å) bonds per nm², for the two new faces together.", "The slab is bare and stoichiometric. A learned potential (PET-OMat) chose its cut and starting positions, from which r²SCAN relaxed it, with its middle held.", "The remaining notes are on the crystal's structure and ground state.", "r²SCAN can choose the wrong magnetic order, or give one to a crystal that really has none."], "caution": "Some of these results are doubtful; see the notes after them.", "structure": {"cell": {"a": 7.137, "c": 17.413}, "sites": [["Mg", "6c", 0, 0, 0.3748], ["Co", "3a", 0, 0, 0], ["Cr", "9d", 0.5, 0, 0.5], ["S", "6c", 0, 0, 0.2374], ["S", "18h", 0.146, 0.854, 0.0841]], "relaxed_in": "r²SCAN", "starting_structure": "a calculated one from the Materials Project", "slab": {"atoms": 84, "thickness_A": 17.5, "surface_cell": {"a": 7.14, "b": 12.32, "gamma": 90.0}}}, "values": {"surface_energy_J_per_m2": null, "ionisation_energy_eV": null, "electron_affinity_eV": null}, "ground_state": {"method": "r²SCAN", "program": "dft", "energy_above_hull_meV_per_atom": 37, "magnetic_order": "antiferromagnetic"}, "notes_on_the_results": {"notes": ["The slab, or the cell that it's set against, may not have kept the crystal's state of spins and orbitals, since the slab has under a quarter of that cell's gap. So its figures are unreliable, and none is given as a value.", "The remaining notes are on the crystal's structure and ground state.", "Without a U, the gap in r²SCAN of a compound with moments on an open d shell can be several times too narrow."], "on_the_method": {"known_error": "None applies, since it gives no value."}}, "run_times": {"this_property": ["The learned potential PET-OMat, first guess at the structure, which DFT may not use (28 atoms): 13 s on 4 vCPUs (AMD EPYC).", "The learned potential PET-OMat, screening and relaxations of candidate slabs, 4 runs: from 80 s (at most 96 atoms, 1 face) to 10 min (at most 200 atoms, 6 faces) on 16 vCPUs (AMD EPYC), summing to 18 min.", "r²SCAN single point, 23 runs (spin-polarised): from 51 s (28 atoms, 56 k-points) to 32 min (112 atoms, 32 k-points, cell with vacuum) on 16 vCPUs (Intel Xeon), summing to 2.8 h.", "r²SCAN single point, 3 runs (28 atoms, spin-polarised): from 41 s (3×3×3 k-mesh) to 93 s (30 k-points) on 4 vCPUs (Intel Xeon), summing to 3.8 min.", "r²SCAN single point (28 atoms, 416 k-points, spin-polarised): 9 s on one H100 GPU.", "r²SCAN single point (56 atoms, 64 k-points, spin-polarised, cell with vacuum): 14 min on 16 vCPUs (Intel Xeon).", "r²SCAN relaxation in a fixed cell, 10 runs (spin-polarised, cell with vacuum): from 3.1 min (56 atoms, 6 k-points, 7 steps) to 16 min (84 atoms, 18 k-points, 5 steps) on 16 vCPUs (Intel Xeon), summing to 77 min.", "r²SCAN single point with band energies, 2 runs (112 atoms, bands at 14 k-points, spin-polarised, cell with vacuum): 12 min (8 k-points) and 20 min (12 k-points) on 16 vCPUs (Intel Xeon).", "r²SCAN single point with band energies (28 atoms, 16 k-points, bands at 1 k-point, spin-polarised): 33 s on 4 vCPUs (Intel Xeon).", "HSE06 single point with band energies (28 atoms, 16 k-points, bands at 2 k-points, spin-polarised): 1.9 min on 16 vCPUs (Intel Xeon).", "HSE06 single point, 3 runs (56 atoms, 6 k-points, spin-polarised, cell with vacuum): 16 to 25 min each on 16 vCPUs (Intel Xeon), summing to 57 min.", "HSE06 single point (84 atoms, 6 k-points, spin-polarised, cell with vacuum): 15 min on 32 vCPUs (Intel Xeon).", "Together these used 106 vCPU-hours and 9 s of an H100.", "These runs were for 7 cuts of its faces together."]}}